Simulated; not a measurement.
{"formula": "CuMg4O5", "space_group": "C2/m", "property": "surface energy and band edges", "of": {"face": "(0 1 0)", "termination": "CuMg4O5, with CuMg4O5 at 2.08 Å beneath it as cut"}, "method": {"name": "r²SCAN on a slab", "program": "dft", "known_error": "Magnets with a gap are untested, and on ten faces of other crystals ionisation energies were on average 0.8 eV too low in r²SCAN and 0.4 eV off in HSE06, and up to 1.7 and 1.1 too low."}, "notes": ["The slab was started in the crystal's magnetic order, and no other was tried at the face.", "The band edges are the crystal's own, and leave out the face's states in the gap.", "The moments are sizes, for each element's outermost atoms, however deep those lie. Each is within a sphere whose radius is about 0.4 of its atom's shortest bond, so a change in that bond at the face changes the value by that alone.", "The cut breaks 17.7 Mg–O (2.08 Å) and 4.4 Cu–O (2.08 Å) bonds per nm², for the two new faces together.", "The slab's atoms weren't shaken in DFT, so any distortion that orders the orbitals at the face may have been missed. In our tests with a U on six faces whose ions have a choice of orbitals, shaking lowered two surface energies, by 12 and 23%.", "The slab is bare and stoichiometric. A learned potential (PET-OMat) chose its cut and starting positions, from which r²SCAN relaxed it, with its middle held. A reconstruction may have been missed.", "The remaining notes are on the crystal's structure and ground state.", "r²SCAN can choose the wrong magnetic order, or give one to a crystal that really has none."], "caution": "The crystal's structure or ground state is in some doubt; see the notes after the results.", "values": {"surface_energy_J_per_m2": 1.08, "ionisation_energy_eV": 4.1, "electron_affinity_eV": 2.98, "gap_at_face_eV": 0.65, "empty_surface_states_below_conduction_bottom_eV": 0.47, "tensile_surface_stress_averaged_over_directions_N_per_m": 4.6, "outer_atoms_move_out_from_slab_middle_A": {"O": 0.04, "Mg": -0.02, "Cu": 0.1}, "moment_within_spheres_of_topmost_atoms_μB": {"Cu": 0.64}, "their_moment_within_spheres_in_the_crystal_μB": {"Cu": 0.59}}, "structure": {"cell": {"a": 15.136, "b": 4.151, "c": 3.013, "beta": 97.67}, "sites": [["Cu", "2a", 0, 0, 0], ["Mg", "4i", 0.2007, 0, 0.2177], ["Mg", "4i", 0.3995, 0, 0.3806], ["O", "2b", 0, 0.5, 0], ["O", "4i", 0.1038, 0, 0.6681], ["O", "4i", 0.2999, 0, 0.7848]], "relaxed_in": "r²SCAN", "starting_structure": "a calculated one from the Alexandria database", "slab": {"atoms": 320, "thickness_A": 16.6, "surface_cell": {"a": 12.05, "b": 15.14, "gamma": 82.3}}}, "ground_state": {"method": "r²SCAN", "program": "dft", "energy_above_hull_meV_per_atom": 37, "magnetic_order": "antiferromagnetic"}, "notes_on_the_results": {"notes": ["HSE06 wasn't run on this slab, and so gives no band edges, but it gives the crystal a gap of 3.63 eV.", "The remaining notes are on the crystal's structure and ground state.", "The crystal's relaxation began in space group Immm with 10 atoms in the primitive cell, and didn't keep that symmetry.", "Against the structure on which the magnetic orders were first compared, the lowest one's relaxation strains the crystal by up to 4.4% and shifts atoms by up to 0.19 Å.", "Without a U, the gap in r²SCAN of a compound with moments on an open d shell can be several times too narrow."]}, "run_times": {"this_property": ["The learned potential PET-OMat, first guess at the structure, which DFT may not use (40 atoms): 7 s on 4 vCPUs (AMD EPYC).", "The learned potential PET-OMat, screening and relaxations of candidate slabs, 5 runs: from 7 s (at most 96 atoms) to 8.2 min (at most 200 atoms, 11 faces) on 16 vCPUs (AMD EPYC), summing to 12 min.", "r²SCAN relaxation in a fixed cell, 6 runs (spin-polarised, cell with vacuum): from 98 s (200 atoms, 6 k-points, 5 steps) to 9.2 min (320 atoms, 4 k-points, 5 steps) on 16 vCPUs, summing to 25 min.", "r²SCAN single point, 10 runs (spin-polarised): from 51 s (40 atoms, 33 k-points) to 11 min (320 atoms, 6 k-points, cell with vacuum) on 16 vCPUs, summing to 36 min.", "r²SCAN single point with band energies, 4 runs (spin-polarised): from 13 s (40 atoms, 3×3×3 k-mesh, bands at 1 k-point) to 40 min (320 atoms, 6 k-points, bands at 14 k-points, cell with vacuum) on 16 vCPUs (Intel Xeon), summing to 71 min.", "HSE06 single point with band energies (40 atoms, 3×3×3 k-mesh, bands at 5 k-points, spin-polarised): 91 s on 32 vCPUs (Intel Xeon).", "HSE06 single point (120 atoms, 4 k-points, spin-polarised, cell with vacuum): 17 min on 16 vCPUs (Intel Xeon).", "Together these used 43 vCPU-hours.", "These runs were for 3 cuts of its faces together."]}}